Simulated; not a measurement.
{"formula": "Na3Ce2CrS6", "space_group": "C2/m", "property": "relaxed structure and formation energy", "method": {"name": "r²SCAN", "program": "dft", "known_error": "On magnetic metals in our tests, it missed measured formation enthalpies by 0.08 eV per atom and volumes by 2% on average. Its competing phases and elements may have used any of our builds. Put on one zero, their energies agreed within 0.13 meV per atom in nine of ten, but about one magnetic run in fifty ended in another state."}, "notes": ["A learned potential took the relaxation's first steps, and DFT finished it. No distortion of lower symmetry was looked for, except any that an order of spins or orbitals brings, so the crystal may be unstable against one.", "The hull is built from a list of measured and predicted phases of these elements, in the same method. Most of those were relaxed by a learned potential and then loosely by DFT, which in a few left the potential's cell as it was.", "In our tests the cohesive energies of 22 transition metals missed by 0.4 eV per atom on average, and a compound carries its elements' errors in proportion.", "A label such as Na1 counts that element's sites, in the structure's order.", "The formation energy is relative to bcc Na, fcc Ce, antiferromagnetic bcc Cr and orthorhombic S₈.", "Our list of phases has no other structure of this formula, so none was compared.", "r²SCAN leaves the 4f electron of trivalent Ce at the Fermi level, which can make an insulator a metal. A partly filled 4f shell has several states in r²SCAN, and a calculation can end in one that is up to 0.1 eV per atom above the lowest.", "Without a U, r²SCAN can turn an insulating sulfide or selenide with moments into a metal, as r²SCAN did GaV₄S₈ in our tests, though most such metals had no gap in HSE06 either.", "r²SCAN can give a metal moments that are too large, or that the real one lacks, and can choose the wrong order.", "The moment on Ce is the spin alone, without the orbital moment, which opposes the spin and is usually larger."], "caution": "Some of these results are doubtful; see the notes after them.", "values": {"formation_energy_eV_per_atom": -1.746, "energy_above_hull_meV_per_atom": 73, "cohesive_energy_eV_per_atom": 4.44, "band_gap_eV": 0.0, "states_at_fermi_level_per_eV_per_atom": 0.35, "unenhanced_sommerfeld_coefficient_mJ_per_K2_per_mol_of_atoms": 0.83, "density_g_per_cm3": 3.62, "volume_Å3_per_atom": 22.68, "magnetic_order": "ferromagnetic", "kind_of_order_is_decided_in_this_method": false, "net_moment_μB_per_formula_unit": 5.0, "dimensions_of_bonding": 3, "is_polar": false, "nearest_neighbours_Å": {"Cr–S": 2.51, "Ce–S": 2.83, "Na–S": 2.84}, "neighbours": {"Na1": "6 S (4 at 2.85 and 2 at 3.16 Å) [NaS₆ octahedron, uneven bonds, angles 78 to 102°]", "Na2": "6 S (2 at 2.84, 2 at 2.85 and 2 at 3.15 Å) [NaS₆ octahedron, uneven bonds, angles 77 to 98°]", "Ce": "6 S (2 at 2.83, 2 at 2.84 and 2 at 2.85 Å) [CeS₆ octahedron, angles 78 to 96°]", "Cr": "6 S (2 at 2.51 and 4 at 2.54 Å) [CrS₆ octahedron]", "S1": "1 Cr at 2.51 Å, 2 Ce at 2.83 Å and 3 Na (2 at 2.84 and 1 at 3.16 Å)", "S2": "1 Cr at 2.54 Å, 2 Ce at 2.84 and 2.85 Å and 3 Na (2 at 2.85 and 1 at 3.15 Å)"}, "shortest_distances_of_other_pairs_Å": {"Na–Na": 3.9, "Ce–Ce": 3.97, "Ce–Cr": 3.98}, "lowest_mixture_of_other_formulas": [{"formula": "NaCeS2", "space_group": "R-3m", "share_of_atoms": 0.667, "formation_energy_eV_per_atom": -2.094, "structure_is_from": "the Materials Project"}, {"formula": "NaCrS2", "space_group": "R-3m", "share_of_atoms": 0.333, "formation_energy_eV_per_atom": -1.269, "structure_is_from": "the Materials Project"}], "energy_above_that_mixture_meV_per_atom": 73}, "structure": {"cell": {"a": 6.885, "b": 11.936, "c": 7.013, "beta": 109.19}, "sites": [["Na", "2a", 0, 0, 0], ["Na", "4g", 0, 0.3366, 0], ["Ce", "4h", 0, 0.167, 0.5], ["Cr", "2d", 0, 0.5, 0.5], ["S", "4i", 0.2754, 0, 0.7184], ["S", "8j", 0.2245, 0.3505, 0.725]], "relaxed_in": "r²SCAN", "before_relaxation": {"source": "a calculated one from the Alexandria database", "space_group": "C2/m", "cell": {"a": 6.843, "b": 11.878, "c": 7.032, "beta": 108.86}, "sites": [["Na", "2a", 0, 0, 0], ["Na", "4g", 0, 0.3346, 0], ["Ce", "4h", 0, 0.1673, 0.5], ["Cr", "2d", 0, 0.5, 0.5], ["S", "4i", 0.2653, 0, 0.7181], ["S", "8j", 0.2318, 0.3437, 0.7252]]}}, "notes_on_the_results": {"notes": ["The states at the Fermi level are averaged over about 0.1 eV. Its bands overlap so little that this average may be what gives it most of them, so they and the Sommerfeld coefficient are only rough.", "Through its 6 S, each Na shares edges with 6 Na, 4 Ce and 2 Cr, and corners with 4 Ce and 2 Cr. Through its 6 S, Ce shares edges with 6 Na, 3 Ce and 3 Cr, and corners with 6 Na. Through its 6 S, Cr shares edges with 6 Na and 6 Ce, and corners with 6 Na.", "The magnetic order is undecided, since the lowest states are too close to rank with confidence.", "Any gap is under 0.05 eV, as the valence and conduction bands touch or nearly do."]}, "run_times": {"relaxation_and_ground_state": ["The learned potential PET-OMat, first guess at the structure, which DFT may not use (12 atoms): 8 s on 4 vCPUs (Intel Xeon).", "r²SCAN single point (12 atoms, 36 k-points, spin-polarised): 36 s on 4 vCPUs (Intel Xeon).", "r²SCAN single point, 5 runs (light settings): from 8 s (12 atoms, 192 k-points) to 65 s (24 atoms, 96 k-points, spin-polarised) on 16 vCPUs (Intel Xeon), summing to 3.6 min.", "r²SCAN relaxation, stopped by an error, 2 runs (12 atoms, spin-polarised): 2.7 min (160 k-points) and 11 min (360 k-points) on 16 vCPUs (Intel Xeon).", "r²SCAN relaxation (12 atoms, 160 k-points, spin-polarised, 8 steps): 16 min on 16 vCPUs (Intel Xeon).", "r²SCAN relaxation (12 atoms, 360 k-points, spin-polarised, 6 steps): 24 min on 32 vCPUs (Intel Xeon).", "r²SCAN single point, 15 runs (spin-polarised): from 35 s (12 atoms, 192 k-points, light settings) to 6.2 min (12 atoms, 160 k-points) on 16 vCPUs (Intel Xeon), summing to 32 min.", "r²SCAN single point with band energies, 2 runs (12 atoms, 360 k-points, spin-polarised): 2.7 min (bands at 28 k-points) and 3.2 min (bands at 274 k-points) on 16 vCPUs (Intel Xeon).", "Together these used 32 vCPU-hours."]}}